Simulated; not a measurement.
{"formula": "PbSe", "space_group": "Fm-3m", "property": "point defect", "of": {"defect": "Pb on Se's site"}, "method": {"name": "HSE06 supercell at one k-point, with the atoms held where r²SCAN+rVV10 left them after a search in PBEsol, and corrected for its size", "program": "VASP 6.6.1, with our DFT code for the band gap and the permittivities, our DFT code for the step to the valence-band top, and pydefect 0.10.1 for the correction", "known_error": "This sort of defect wasn't checked systematically, but donors' levels deeper than 0.1 eV were 0.3 eV from measured ones on average, and anion vacancies' 0.5 eV. Any check of this hybrid's levels against measurement, here or in the notes, used r²SCAN's step from the supercell's highest filled level to the valence-band top. None was repeated with the hybrid's own step, which is used here. That step is calculated in our DFT code, and is taken to be the same in VASP."}, "notes": ["Charges from +4 to −2 were calculated, in a supercell of 54 atoms whose images lie 13.0 Å apart. There, at one mean-value k-point, away from Γ, VASP relaxed 28 defect structures with PBEsol, and then, with r²SCAN+rVV10, the best at each charge that the defect held. A relaxation stops, often at its first step in the second functional, once it is predicted to gain under 4 meV more in the first or 8 meV in the second, and that gain is counted. One that runs out of steps may have up to 50 meV left. The size correction (after Kumagai and Oba) uses a static permittivity of over 200.", "The remaining notes are on the crystal's structure and ground state.", "Without spin–orbit coupling, the gap in r²SCAN+rVV10 of a compound of Pb, Bi or Po can be far wider than the real one, as it is in PbTe and Bi₂Te₃.", "With spin–orbit coupling a gap in r²SCAN+rVV10 is usually too narrow, so it needn't be nearer the real one than the gap without."], "caution": "Some of these results are doubtful; see the notes after them.", "structure": {"cell": {"a": 6.14}, "sites": [["Pb", "4a", 0, 0, 0], ["Se", "4b", 0.5, 0.5, 0.5]], "relaxed_in": "r²SCAN+rVV10", "starting_structure": "a calculated one from the Materials Project"}, "values": {"host_band_gap_eV": 0.72, "stable_charges": null, "transition_levels": [{"charges": "+4/+1", "above_valence_band_eV": null, "below_conduction_band_eV": null}, {"charges": "+1/0", "above_valence_band_eV": 0.36, "below_conduction_band_eV": 0.36}, {"charges": "0/-2", "above_valence_band_eV": 0.5, "below_conduction_band_eV": 0.22}]}, "ground_state": {"method": "r²SCAN+rVV10", "program": "our DFT code", "energy_above_hull_meV_per_atom": 0, "magnetic_order": "none"}, "notes_on_the_results": {"notes": ["VASP then ran HSE06 on seven of the defect's structures and on the perfect cell, with the atoms held. Those are the states that were stable in r²SCAN or might become so, and the hybrid hasn't tested any other charge. The valence-band top is the perfect cell's highest level, moved by HSE06's own step from its k-point to the true top, and the gap of 0.7 eV is HSE06's by our DFT code. Spin–orbit coupling is left out, and may narrow that gap by up to about 1 eV. The step from the perfect cell's highest filled level to the valence-band top is 0.39 eV, by two HSE06 runs in our DFT code on r²SCAN+rVV10's structures: the perfect supercell at its one k-point, and the crystal's own cell on a k-mesh. Having only one k-point shifts that level, usually downwards through the exact exchange, and counting the step from it cancels that error.", "The study in r²SCAN has these doubts. The closed shell at a charge of +2 came out unstable beside a stable open one, from whose structure it wasn't started. So a lower form or spin of it may have been missed, and its energy and levels aren't settled. That charge may be the lowest in mid-gap, so the energy there isn't settled. The hybrid ran only on its structures, so a level beside a charge of +2 isn't settled here either.", "As the Fermi level rises through the gap, the defect's charge seems to go from +4 to +1, then 0, then −2. (+4/+1) isn't settled, and came out 0.30 eV above the valence-band top and 0.42 eV below the conduction-band bottom. It takes more than one electron at once (negative U), and there the charge +3 lies 0.20 eV higher and +2 lies 0.16 eV higher. (+1/0) lies 0.36 eV above the valence-band top and 0.36 eV below the conduction-band bottom. (0/−2) lies 0.50 eV above the valence-band top and 0.22 eV below the conduction-band bottom. It takes more than one electron at once, but there the charge −1 lies 0.01 eV higher, so near that a negative U isn't shown.", "Counting from the valence-band top, the study from r²SCAN+rVV10's energies, in the same gap, has (+4/+1) at 0.21 eV; (+1/0) at 0.33 eV; (0/−1) at 0.49 eV; (−1/−2) at 0.50 eV. Not all of that study's levels are settled.", "At a charge of −2, it has 6 Pb at 3.03 Å, where Se had 6 Pb at 3.07 Å. At a charge of 0, with two unpaired electrons and 35% of the atoms' spin on one Pb, it has 6 Pb at 3.12 to 3.19 Å, where Se had 6 Pb at 3.07 Å. At a charge of +1, with three unpaired electrons and 37% of the atoms' spin on one Pb, it has 6 Pb at 3.18 to 3.25 Å, where Se had 6 Pb at 3.07 Å. At a charge of +4, it has 3 Se at 2.82 to 2.92 Å and 3 Pb at 3.08 to 3.17 Å, where Se had 6 Pb at 3.07 Å (of which 3 Pb are now 4.52 to 4.59 Å away), and lies 1.9 Å off the site.", "That near the conduction-band bottom, and at so high a charge, (0/−2) may not lie in the gap at all, given the error of the correction for the cell's size. Not every starting structure settled in the search for a distortion that traps a hole at a charge of −2, so a lower state at a charge of −1 may have been missed.", "No charge more positive than +4 was calculated, though it may reach one, so a level may be missing. Each charge's spin was chosen at a k-point that splits degenerate levels, and in PBEsol unless another came close there, so a higher one may be the true one. Only the nearest neighbours are listed, so longer bonds may be left out.", "In r²SCAN another spin lay about as low at a charge of +1. The hybrid wasn't run with that spin, so such a charge may be more stable than it seems here.", "The remaining notes are on the crystal's structure and ground state.", "The crystal's relaxation began in space group Pnma with 8 atoms in the primitive cell, and ended within 0.03 Å of the higher symmetry of space group Fm-3m.", "An estimate puts this formula's other structure higher. It rests on a stored DFT result in our DFT code's r²SCAN+rVV10."]}, "run_times": {"this_property": ["Our DFT code, r²SCAN single point, 2 runs (2 atoms): 3 s (6×6×6 k-mesh) and 4 s (9×9×9 k-mesh) on 4 vCPUs (AMD EPYC).", "Our DFT code, r²SCAN single point with band energies, 3 runs (2 atoms, 7×7×7 k-mesh): from 3 s (bands at 73 k-points) to 4 s (bands at 4 k-points) on 4 vCPUs (AMD EPYC), summing to 10 s.", "Our DFT code, HSE06 single point (2 atoms, 6×6×6 k-mesh): 6 s on 16 vCPUs (AMD EPYC).", "Our DFT code, r²SCAN DFPT Γ-point phonons, permittivity and Born charges with their ground state (2 atoms, 9×9×9 k-mesh, further k-points of its own for the field's response): 20 s on 4 vCPUs (AMD EPYC).", "Our DFT code, r²SCAN DFPT Γ-point phonons with their ground state (2 atoms, 14×14×14 k-mesh): 7 s on 16 vCPUs (AMD EPYC).", "pydefect, finite-size charge corrections, 37 runs: 2 to 3 s each on 4 vCPUs (AMD EPYC), summing to 89 s.", "Our DFT code, HSE06 single point of the perfect supercell for the step to the valence-band top (54 atoms, 1 k-point): 32 s on 16 vCPUs (Intel Xeon).", "Our DFT code, HSE06 single point with band edges for the step to the valence-band top (2 atoms, 392 k-points): 12 s on 16 vCPUs (Intel Xeon).", "Its runs, timed or not, include those on the perfect crystal, and the semilocal search for the defect's structures."]}}